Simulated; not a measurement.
{"formula": "TlPbCuAs2S5", "space_group": "P-1", "property": "Bader charges", "method": {"name": "r²SCAN, with Bader's analysis of the density", "program": "our DFT code", "known_error": "In our tests on over 100 crystals, our DFT code's and VASP's mean charges of an element differed by 0.01 e in the median, and by about 0.3 e at most, in perchlorates, where our DFT code's match a calculation with all the electrons."}, "notes": ["Sites are numbered by element in the order of the structure's list, and are given only where an element's atoms differ by 0.05 e or more.", "A Bader charge is not an oxidation state: in a salt it's usually smaller, and in an alloy it also counts how the atoms share the space.", "Our own script averages the atoms' charges, and gives any maximum of the density on a bond between two like atoms of a non-metal or metalloid to those atoms.", "The values leave out spin–orbit coupling.", "The remaining notes are on the crystal's structure and ground state.", "r²SCAN puts Cu's and Ag's filled d levels too high, so such a compound's gap is typically 0.6 to 1.1 eV too narrow, and can close.", "With spin–orbit coupling a gap in r²SCAN is usually too narrow, so it needn't be nearer the real one than the gap without."], "values": {"mean_charges_e": {"Tl": 0.66, "Pb": 1.11, "Cu": 0.51, "As": 0.8, "S": -0.78}, "charges_of_unlike_sites_e": {"S1": -0.69, "S2": -0.8, "S3": -0.79, "S4": -0.79, "S5": -0.81}, "mean_basin_volumes_Å3": {"Tl": 31.6, "Pb": 24.3, "Cu": 14.9, "As": 19.4, "S": 26.4}}, "structure": {"cell": {"a": 7.885, "b": 8.117, "c": 9.158, "alpha": 66.72, "beta": 74.06, "gamma": 64.85}, "sites": [["Tl", "2i", 0.208, 0.3418, 0.3783], ["Pb", "2i", 0.2486, 0.0448, 0.9124], ["Cu", "2i", 0.3809, 0.7833, 0.3793], ["As", "2i", 0.055, 0.8676, 0.6875], ["As", "2i", 0.4108, 0.4529, 0.8598], ["S", "2i", 0.1398, 0.6862, 0.9402], ["S", "2i", 0.1347, 0.8564, 0.2577], ["S", "2i", 0.321, 0.3994, 0.677], ["S", "2i", 0.3271, 0.9177, 0.5708], ["S", "2i", 0.375, 0.2053, 0.0801]], "relaxed_in": "r²SCAN", "starting_structure": "a calculated one from the Materials Project"}, "ground_state": {"method": "r²SCAN", "program": "our DFT code", "energy_above_hull_meV_per_atom": 14, "magnetic_order": "none"}, "run_times": {"this_property": ["Our DFT code, r²SCAN single point with Bader charges (20 atoms, 80 k-points): 27 s on 16 vCPUs (Intel Xeon)."]}}